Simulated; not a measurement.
{"formula": "KTcO4", "space_group": "I4_1/a", "property": "point defect", "of": {"defect": "Cl on O's site"}, "method": {"name": "HSE06 supercell at one k-point, with the atoms held where r²SCAN left them after a search in PBEsol, and corrected for its size", "program": "VASP 6.6.1, with our DFT code for the band gap and the permittivities, and pydefect 0.10.1 for the correction"}, "notes": ["Charges from +1 to −1 were calculated, in a supercell of 60 atoms whose images lie 10.9 Å apart. There, at one mean-value k-point, away from Γ, VASP relaxed eleven defect structures with PBEsol, and then, with r²SCAN, the best at each charge that the defect held. A relaxation stops, often at its first step in the second functional, once it is predicted to gain under 4 meV more in the first or 8 meV in the second, and that gain is counted. One that runs out of steps may have up to 50 meV left. The size correction (after Kumagai and Oba) uses a static permittivity of 4.8 to 5.6 by axis.", "Only the nearest neighbours are listed, so longer bonds may be left out.", "The remaining notes are on the crystal's structure and ground state.", "The gap in r²SCAN is typically 20 to 30% too narrow, by our tests."], "caution": "Some of these results are doubtful; see the notes after them.", "values": {"host_band_gap_eV": 4.77, "stable_charges": [1, 0, -1], "transition_levels": [{"charges": "+1/0", "above_valence_band_eV": 2.71, "below_conduction_band_eV": 2.06}, {"charges": "0/-1", "above_valence_band_eV": 4.51, "below_conduction_band_eV": 0.26}]}, "structure": {"origin_choice": 2, "cell": {"a": 5.657, "c": 12.62}, "sites": [["K", "4a", 0, 0.25, 0.125], ["Tc", "4b", 0, 0.25, 0.625], ["O", "16f", 0.1198, 0.0314, 0.7024]], "relaxed_in": "r²SCAN", "starting_structure": "a calculated one from the Materials Project"}, "ground_state": {"method": "r²SCAN", "program": "our DFT code", "energy_above_hull_meV_per_atom": 0, "magnetic_order": "none"}, "notes_on_the_results": {"notes": ["VASP then ran HSE06 on three of the defect's structures and on the perfect cell, with the atoms held. Those are the states that were stable in r²SCAN or might become so, and the hybrid hasn't tested any other charge. The valence-band top is the perfect cell's highest level, moved by r²SCAN's step from its k-point to the true top, and the gap of 4.8 eV is HSE06's by our DFT code.", "As the Fermi level rises through the gap, the defect's charge goes from +1 to 0, then −1. (+1/0) lies 2.71 eV above the valence-band top and 2.06 eV below the conduction-band bottom. (0/−1) lies 4.51 eV above the valence-band top and 0.26 eV below the conduction-band bottom.", "Counting from the valence-band top, the study from r²SCAN's energies, in the same gap, has (+1/0) at 2.83 eV; (0/−1) at 4.41 eV.", "At a charge of +1, it has 1 Tc at 2.23 Å and 2 K at 3.03 to 3.06 Å, where O had 1 Tc at 1.72 Å and 2 K at 2.78 to 2.85 Å. At a charge of 0, with one unpaired electron and 67% of the atoms' spin on one Tc, it has 1 Tc at 2.35 Å and 2 K at 3.02 to 3.08 Å, where O had 1 Tc at 1.72 Å and 2 K at 2.78 to 2.85 Å, and one Tc atom has moved 0.8 Å away from the defect's site. At a charge of −1, it has 1 Tc at 2.49 Å, 2 O at 2.95 to 3.00 Å and 2 K at 3.00 to 3.06 Å, where O had 1 Tc at 1.72 Å, 2 K at 2.78 to 2.85 Å and 2 O at 2.79 to 2.82 Å, and one Tc atom has moved 1.0 Å away from the defect's site.", "At a charge of −1, HSE06 leaves a force of 1.1 eV/Å, net of any in the perfect cell, on an atom, so that state might gain up to some tenths of an eV by relaxing.", "In the study in r²SCAN, the last electron at a charge of −1 is bound hardly more deeply, if at all, than one that traps itself in the perfect crystal, which gains 0.62 eV with its self-interaction avoided. So it may belong or pass to the host, and that charge may not be stable. HSE06 often makes so wide a gap too narrow, by a few tenths of an eV or, in the widest, by over 2 eV, so levels may lie further from one edge or both than is given, and one just inside the true gap may be missed.", "The remaining notes are on the crystal's structure and ground state.", "Learned potentials relaxed some other structures of this formula and put them higher, and DFT didn't calculate them, so one may still be lower."], "on_the_method": {"known_error": "Twenty donors' levels were 0.13 eV from measured ones on average, but the eight deeper than 0.1 eV were 0.3 off and the worst 1.2."}}, "run_times": {"this_property": ["Our DFT code, r²SCAN single point (12 atoms, 4×4×4 k-mesh): 7 s on 4 vCPUs (AMD EPYC).", "Our DFT code, HSE06 single point (12 atoms, 32 k-points): 39 s on 16 vCPUs (AMD EPYC).", "Our DFT code, r²SCAN single point with band energies (12 atoms, 5×5×5 k-mesh, bands at 4 k-points): 7 s on 4 vCPUs (AMD EPYC).", "Our DFT code, r²SCAN DFPT Γ-point phonons, permittivity and Born charges with their ground state (12 atoms, 4×4×4 k-mesh, further k-points of its own for the field's response): 20 s on 16 vCPUs (AMD EPYC).", "pydefect, finite-size charge corrections, 12 runs: 2 to 3 s each on 4 vCPUs, summing to 26 s.", "Its runs, timed or not, include those on the perfect crystal, and the semilocal search for the defect's structures."]}}